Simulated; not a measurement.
{"formula": "BaMg3TiN4", "space_group": "Cm", "property": "point defect", "of": {"defect": "Ti on Mg's site", "site": ["Mg", "2a", 0.651, 0, 0.8303]}, "method": {"name": "DD-RSH-CAM supercell at one k-point, with the atoms held where r²SCAN left them after a search in PBEsol, and corrected for its size", "program": "VASP 6.6.1, with our DFT code for the band gap and the permittivities, and pydefect 0.10.1 for the correction"}, "notes": ["VASP then ran DD-RSH-CAM on six of the defect's structures and on the perfect cell, with the atoms held. Those are the states that were stable in r²SCAN or might become so, with any other spin that lay lowest in PBEsol but that neither of the two could hold, and the hybrid hasn't tested any other charge. The valence-band top is the perfect cell's highest level, moved by r²SCAN's step from its k-point to the true top, and the gap of 3.8 eV is DD-RSH-CAM's by our DFT code. DD-RSH-CAM's share of exact exchange falls from 100% at short range to 17% at long range, which is the inverse of the crystal's electronic permittivity, and is half way between at 0.4 Å. Where a band edge is made of d levels whose shell isn't full, DD-RSH-CAM's gap can be far too wide: by 1 to 3 eV in the monoxides from MnO to NiO (Liu et al., 2020, J. Phys.: Condens. Matter 32, 015502). In our tests it is 0.7 eV too wide in TiO₂, whose shell is empty, and in LiCoO₂, whose cobalt has no moment, it is 6.5 eV where HSE06 gives 4.2.", "The remaining notes are on the crystal's structure and ground state.", "The gap in r²SCAN is typically 20 to 30% too narrow, by our tests."], "caution": "Some of these results are doubtful; see the notes after them.", "structure": {"cell": {"a": 11.807, "b": 3.516, "c": 8.434, "beta": 134.28}, "sites": [["Ba", "2a", 0, 0, 0], ["Mg", "2a", 0.1848, 0, 0.5553], ["Mg", "2a", 0.3748, 0, 0.1948], ["Mg", "2a", 0.651, 0, 0.8303], ["Ti", "2a", 0.8204, 0, 0.4572], ["N", "2a", 0.2541, 0, 0.8546], ["N", "2a", 0.4044, 0, 0.6183], ["N", "2a", 0.62, 0, 0.3696], ["N", "2a", 0.7781, 0, 0.1967]], "relaxed_in": "r²SCAN", "starting_structure": "a calculated one, made by putting other elements into a structure from the Materials Project or the Crystallography Open Database and relaxing it with the learned potential PET-OMat"}, "values": {"stable_charges": null, "transition_levels": null}, "ground_state": {"method": "r²SCAN", "program": "our DFT code", "energy_above_hull_meV_per_atom": 0, "magnetic_order": "none"}, "notes_on_the_results": {"notes": ["Charges from +2 to −2 were calculated, in a supercell of 72 atoms whose images lie 11.0 Å apart. There, at one mean-value k-point, away from Γ, VASP relaxed 23 defect structures with PBEsol, and then, with r²SCAN, the best at each charge that the defect held. A relaxation stops, often at its first step in the second functional, once it is predicted to gain under 4 meV more in the first or 8 meV in the second, and that gain is counted. One that runs out of steps may have up to 50 meV left. The size correction (after Kumagai and Oba) uses a static permittivity of 14.8 to 17.2 by axis. Of three sites it is on the one that is lowest at a charge of +2, by 0.24 and 0.56 eV in PBEsol. Its other charges were started only there, and on another site its levels may differ.", "Its levels in DD-RSH-CAM aren't settled, since at a charge of 0 and −1 a carrier has a wide orbital, which in so small a cell gains up to 0.3 eV too much by exchange with itself.", "Counting from the valence-band top, the study from r²SCAN's energies, in HSE06's gap of 3.3 eV, has (+2/+1) at 2.44 eV; (+1/0) unsettled at 3.24 eV. That puts (+2/+1) 0.89 eV below HSE06's conduction-band bottom. That study's energy at a charge of +1 isn't plain r²SCAN's, whose self-interaction tends to spread a carrier. The trapped electron's energy is taken from its orbital, as calculated in the same structure without that carrier.", "These further numbers aren't settled. By DD-RSH-CAM's own states, at +2, +1, 0, −1 and −2, (+2/+1) lies 0.95 eV below the conduction-band bottom, (+1/0) lies 0.25 eV below the conduction-band bottom and (0/−1) lies 0.16 eV below the conduction-band bottom. The energy of so spread an electron depends on the cell. At its one k-point, the perfect crystal's lowest empty level lies 0.13 eV above the conduction-band bottom, and the electron gains up to 0.31 eV by exchange with itself."], "on_the_method": {"known_error": "This sort of defect wasn't checked systematically, but donors' levels deeper than 0.1 eV were 0.4 eV from measured ones on average, and anion vacancies' 0.2 eV."}}, "run_times": {"this_property": ["Our DFT code, r²SCAN DFPT permittivity and Born charges with their ground state (9 atoms, 144 k-points, further k-points of its own for the field's response): 11 s on 16 vCPUs (AMD EPYC).", "Our DFT code, RPA@r²SCAN dielectric matrix at one q-point with its ground state (9 atoms, 3 k-points, 1,125 empty bands, 150 eV screening cutoff): 12 s on 16 vCPUs (Intel Xeon).", "Our DFT code, DD-RSH-CAM single point (9 atoms, 81 k-points): 29 s on 16 vCPUs (Intel Xeon).", "Our DFT code, DD-RSH-CAM's screened stand-in single point with band energies (9 atoms, 81 k-points, bands at 8 k-points): 90 s on 16 vCPUs (Intel Xeon).", "Our DFT code, r²SCAN single point (9 atoms, 81 k-points): 16 s on 4 vCPUs (Intel Xeon).", "Our DFT code, HSE06 single point with band energies (9 atoms, 81 k-points, bands at 8 k-points): 83 s on 16 vCPUs (AMD EPYC).", "Our DFT code, r²SCAN single point with band energies (9 atoms, 192 k-points, bands at 4 k-points): 18 s on 4 vCPUs (Intel Xeon).", "Our DFT code, r²SCAN DFPT Γ-point phonons, permittivity and Born charges with their ground state (9 atoms, 144 k-points, further k-points of its own for the field's response): 22 s on 16 vCPUs (AMD EPYC).", "pydefect, finite-size charge corrections, 32 runs: 2 to 3 s each on 4 vCPUs (AMD EPYC), summing to 71 s.", "Its runs, timed or not, include those on the perfect crystal, and the semilocal search for the defect's structures."]}}